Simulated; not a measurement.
{"material": "amorphous C₅₈H₂₃Si₁₃N₆ at 2.253 g/cm³", "nominal_atomic_percent": {"C": 58.0, "H": 23.0, "N": 6.0, "Si": 13.0}, "how_its_cells_were_made": "Learned potentials (NEPs) cooled 6 melts of about 118 atoms (starting temperature 4000 K) at 8.8 to 140 K/ps, at the stated density. Of several coolings of each, the amorphous one of lowest energy was annealed by the learned potential PET-MAD. The amorphous ones were 5 from NEP89. VASP, in r²SCAN+rVV10 without spin, then relaxed each glass's atoms at 0 K. Springs hindered gas molecules from forming while it was hot. The density is an input. So fast a quench leaves far more dangling bonds than a real film has, and the composition may really crystallise or unmix.", "remarks": ["Some of these results are doubtful; see the notes after them."], "cell": "Number 5 of 5. One cell's values scatter about the glass's.", "atoms_in_the_cell": {"C": 69, "H": 27, "N": 7, "Si": 16}, "structure": {"method": "A learned potential's quench, last relaxed in r²SCAN+rVV10 by our DFT code.", "cubic_cell_side_angstrom": 10.113, "positions_angstrom": {"C": [[1.94, 4.66, 2.32], [2.5, 7.61, 9.17], [1.68, 2.01, 5.62], [7.92, 8.37, 3.12], [8.87, 4.87, 6.36], [3.4, 8.92, 5.16], [3.78, 1.47, 4.49], [9.66, 1.1, 5.82], [0.71, 1.37, 2.38], [4.67, 5.58, 4.24], [4.0, 6.51, 4.98], [5.22, 7.44, 2.63], [9.81, 7.19, 1.15], [1.0, 7.73, 1.87], [2.6, 1.18, 9.73], [2.86, 9.94, 9.8], [0.37, 2.67, 2.11], [7.92, 9.48, 2.3], [8.93, 10.06, 5.83], [6.67, 1.84, 5.92], [0.19, 5.34, 6.32], [5.2, 0.28, 0.41], [3.31, 3.76, 5.12], [8.57, 3.41, 6.36], [9.04, 5.54, 3.87], [2.0, 9.01, 9.22], [9.55, 2.53, 6.02], [4.48, 7.9, 5.07], [3.88, 0.02, 4.52], [6.16, 3.8, 2.65], [5.41, 8.4, 3.86], [1.18, 3.66, 2.81], [0.74, 9.39, 8.81], [5.64, 6.09, 3.27], [3.53, 2.11, 0.18], [1.85, 7.15, 5.87], [9.6, 7.65, 5.9], [1.45, 3.01, 8.56], [0.78, 3.03, 5.88], [2.46, 4.76, 5.67], [9.04, 9.97, 1.31], [4.99, 9.8, 3.79], [2.15, 8.56, 5.58], [7.17, 3.05, 6.66], [0.51, 0.65, 8.67], [4.38, 4.21, 4.32], [6.89, 8.28, 4.2], [9.86, 8.98, 5.73], [0.53, 6.71, 6.11], [4.07, 9.38, 0.4], [1.15, 4.38, 6.03], [0.96, 0.77, 5.63], [9.8, 8.33, 8.74], [5.13, 3.31, 3.53], [2.96, 2.37, 5.16], [7.12, 7.91, 5.48], [2.15, 5.05, 0.96], [0.27, 0.07, 1.94], [5.69, 0.87, 3.3], [8.26, 5.68, 5.18], [1.12, 9.16, 2.2], [8.27, 7.1, 5.91], [1.48, 1.6, 9.02], [2.81, 6.14, 5.62], [6.31, 5.12, 2.41], [1.08, 9.5, 5.63], [7.23, 5.84, 1.51], [4.76, 1.69, 0.49], [4.82, 1.97, 3.69]], "H": [[4.09, 4.73, 8.32], [10.1, 5.63, 4.05], [1.61, 1.29, 3.0], [8.89, 4.51, 3.5], [5.16, 2.21, 8.04], [3.28, 3.16, 0.29], [9.7, 0.98, 8.2], [9.14, 8.43, 7.88], [7.23, 5.36, 5.05], [0.57, 3.12, 7.94], [7.27, 1.72, 5.03], [1.15, 7.17, 2.81], [6.61, 0.91, 3.9], [3.75, 9.06, 1.4], [6.79, 3.08, 2.14], [4.15, 7.39, 2.39], [2.45, 5.25, 3.08], [6.74, 0.93, 6.5], [5.47, 2.45, 0.82], [7.89, 9.92, 5.98], [2.16, 7.03, 8.31], [6.5, 6.41, 3.87], [1.18, 3.53, 3.87], [2.34, 3.2, 7.95], [6.52, 3.9, 6.4], [5.62, 1.97, 5.68], [2.02, 9.4, 2.77]], "N": [[6.46, 4.07, 9.33], [7.36, 1.08, 8.92], [7.13, 8.46, 10.1], [5.09, 6.59, 9.9], [6.11, 6.17, 7.37], [8.4, 5.96, 9.06], [5.32, 8.81, 8.02]], "Si": [[8.63, 6.7, 2.48], [7.85, 6.03, 7.45], [9.42, 3.25, 0.68], [6.55, 2.58, 8.37], [6.21, 7.26, 0.92], [7.79, 4.8, 0.11], [2.15, 6.77, 0.7], [4.32, 7.99, 9.26], [8.86, 8.53, 0.22], [10.0, 6.5, 9.41], [8.23, 1.33, 0.37], [5.69, 7.76, 6.64], [6.54, 0.53, 1.74], [5.37, 5.33, 8.74], [1.08, 4.42, 9.73], [6.32, 9.77, 9.18]]}}, "density": {"method": "It's an input.", "g_per_cm3": 2.25}, "pressure": {"method": "The static pressure at that density, in r²SCAN+rVV10 by our DFT code.", "known_error": "It was within 1.5 GPa of VASP's in 19 films. It depends on the quench, and isn't a prediction of a deposited film's stress.", "gpa": 5.2}, "thermal_conductivity": {"method": "Calculated by the harmonic theory of Allen and Feldman, in r²SCAN+rVV10 without spin, by our plane-wave PAW DFT code. That relaxed the cell's atoms again at its volume, to 0.003 eV/Å, and found its force constants by perturbation theory, at 500 eV and the k-point (¼, ¼, ¼). They were interpolated to 4×4×4 wavevectors. The long-ranged forces of the Born charges are left out in this cell, and the levels there are smeared by 0.05 eV. A mode's diffusivity sums its couplings to the others by the heat flux, and we gave that sum's delta function a Gaussian's standard deviation of 2.3 meV, which is four spacings of the lower half of the modes. The modes have Bose–Einstein statistics, and the structure is frozen at every temperature. Anharmonicity, the long free paths of sound waves, any electrons' heat and a film's interfaces are left out.", "known_error": "It failed its check, and can read far too low. For 17 films of silicon nitride, silicon and carbon at room temperature, it gave a median 0.7 of the measured value, and 0.4 to 1.0 for eight in ten. It told them apart no better than one constant does. Hydrogenated silicon came out at a third of the measured value, and a bulk diamond-like carbon at under a tenth. Three carbon films read 0.8 to 1.5 at room temperature, and 0.4 to 0.9 at 100 K.", "cautions": ["Some of these results are doubtful; see the notes after them."], "at_300_k_w_per_m_k": 1.26, "along_x_y_and_z_at_300_k_w_per_m_k": [1.01, 2.1, 0.66], "by_temperature_w_per_m_k": {"100 K": 0.45, "150 K": 0.714, "200 K": 0.934, "250 K": 1.11, "300 K": 1.26, "400 K": 1.47, "500 K": 1.61, "600 K": 1.7}, "notes_on_the_results": {"cautions": ["In this cell, halving or doubling the Gaussian changes the value at 100 K by 16%.", "Its response to a field was very uneven, or off by over 10% by the program's estimate, so it was run again without the field."]}}, "notes_on_the_results": {"remarks": ["1 of the 6 melts ended with crystallites or stacked layers, and is left out."]}, "run_times": ["r²SCAN+rVV10 relaxation, perturbation theory with a field and Allen–Feldman sums in our DFT code (119 atoms): 651 s on 16 vCPUs (AMD EPYC).", "r²SCAN+rVV10 relaxation, perturbation theory and Allen–Feldman sums in our DFT code (119 atoms): 519 s on 16 vCPUs (AMD EPYC)."]}